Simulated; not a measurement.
{"formula": "AgRhAsO6", "space_group": "P-31c", "property": "relaxed structure and formation energy", "method": {"name": "r²SCAN", "program": "dft", "known_error": "On oxides and halides in our tests, it missed measured formation enthalpies by 0.07 eV per atom and volumes by 1% on average. Its competing phases and elements may have used any of our builds. Put on one zero, their energies agreed within 0.13 meV per atom in nine of ten, but about one magnetic run in fifty ended in another state."}, "notes": ["A learned potential took the relaxation's first steps, and DFT finished it. No distortion of lower symmetry was looked for, except any that an order of spins or orbitals brings, so the crystal may be unstable against one.", "The hull is built from a list of measured and predicted phases of these elements, in the same method. Most of those were relaxed by a learned potential and then loosely by DFT, which in a few left the potential's cell as it was.", "In our tests the cohesive energies of 22 transition metals missed by 0.4 eV per atom on average, and a compound carries its elements' errors in proportion.", "The states at the Fermi level are averaged over about 0.1 eV.", "The formation energy is relative to fcc Ag, fcc Rh, black As (not its usual form) and O₂ molecules.", "Our list of phases has no other structure of this formula, so none was compared.", "Without a U, r²SCAN can turn an insulating oxide or halide with moments into a metal.", "The calculation leaves out spin–orbit coupling, which is strong on Rh, and can change or remove the moments, and with them the order and any gap.", "r²SCAN can give a metal moments that are too large, or that the real one lacks, and can choose the wrong order."], "caution": "Some of these results are doubtful; see the notes after them.", "structure": {"cell": {"a": 5.011, "c": 9.255}, "sites": [["Ag", "2b", 0, 0, 0], ["Rh", "2c", "1/3", "2/3", 0.25], ["As", "2d", "2/3", "1/3", 0.25], ["O", "12i", 0.0151, 0.3782, 0.6382]], "relaxed_in": "r²SCAN", "before_relaxation": {"source": "a calculated one from the Alexandria database", "space_group": "P-31c", "cell": {"a": 5.094, "c": 9.46}, "sites": [["Ag", "2b", 0, 0, 0], ["Rh", "2c", "1/3", "2/3", 0.25], ["As", "2d", "2/3", "1/3", 0.25], ["O", "12i", 0.0135, 0.3816, 0.6376]]}}, "values": {"formation_energy_eV_per_atom": -0.772, "energy_above_hull_meV_per_atom": 103, "cohesive_energy_eV_per_atom": 3.91, "band_gap_eV": 0.0, "states_at_fermi_level_per_eV_per_atom": 0.48, "unenhanced_sommerfeld_coefficient_mJ_per_K2_per_mol_of_atoms": 1.14, "density_g_per_cm3": 6.3, "volume_Å3_per_atom": 11.18, "magnetic_order": "ferrimagnetic", "kind_of_order_is_decided_in_this_method": true, "net_moment_μB_per_formula_unit": 1.0, "dimensions_of_bonding": 3, "is_polar": false, "nearest_neighbours_Å": {"As–O": 1.84, "Rh–O": 1.94, "Ag–O": 2.26}, "neighbours": {"Ag": "6 O at 2.26 Å [AgO₆ octahedron]", "Rh": "6 O at 1.94 Å [RhO₆ octahedron, angles 78 to 95°]", "As": "6 O at 1.84 Å [AsO₆ octahedron, angles 83 to 94°]", "O": "1 As at 1.84 Å, 1 Rh at 1.94 Å (As–O–Rh 100°) and 1 Ag at 2.26 Å"}, "shortest_distances_of_other_pairs_Å": {"Ag–Rh": 3.7}, "lowest_mixture_of_other_formulas": [{"formula": "RhO2", "space_group": "P4_2/mnm", "share_of_atoms": 0.333, "formation_energy_eV_per_atom": -0.956, "structure_is_from": "the Materials Project"}, {"formula": "AgAs2O6", "space_group": "C2/c", "share_of_atoms": 0.333, "formation_energy_eV_per_atom": -1.049, "structure_is_from": "our own calculations"}, {"formula": "Ag2AsO4", "space_group": "Fddd", "share_of_atoms": 0.259, "formation_energy_eV_per_atom": -0.79, "structure_is_by_analogy": true}, {"formula": "O2", "space_group": "C2/m", "share_of_atoms": 0.074, "formation_energy_eV_per_atom": -0.028, "structure_is_from": "the Materials Project"}], "energy_above_that_mixture_meV_per_atom": 103}, "notes_on_the_results": {"notes": ["Through its 6 O, Ag shares corners with 6 Rh and 6 As. Through its 6 O, Rh shares edges with 3 As, and corners with 6 Ag. Through its 6 O, As shares edges with 3 Rh, and corners with 6 Ag.", "In its magnetic order, a distortion shifts atoms by up to 0.02 Å, which is averaged out in the structure that is given."]}, "run_times": {"relaxation_and_ground_state": ["The learned potential PET-MAD, first guess at the structure, which DFT may not use (18 atoms): 14 s on 4 vCPUs (AMD EPYC).", "r²SCAN single point, 4 runs (18 atoms): from 13 s (196 k-points, light settings) to 31 s (144 k-points, spin-polarised, light settings) on 4 vCPUs (AMD EPYC), summing to 75 s.", "r²SCAN single point, 18 runs (spin-polarised): from 9 s (18 atoms, 196 k-points, light settings) to 37 s (18 atoms, 600 k-points) on 16 vCPUs (AMD EPYC), summing to 5.2 min.", "r²SCAN relaxation, 5 runs (18 atoms, spin-polarised): from 22 s (256 k-points, 6 steps) to 78 s (600 k-points, 5 steps) on 16 vCPUs (AMD EPYC), summing to 4.0 min.", "r²SCAN single point with band energies (18 atoms, 600 k-points, bands at 144 k-points, spin-polarised): 50 s on 16 vCPUs (AMD EPYC).", "Together these used 2.8 vCPU-hours."]}}